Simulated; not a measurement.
{"material": "amorphous AlYO₃ on GaAs", "family": "amorphous insulators on silicon, germanium and other cubic channels", "design": {"channel": "GaAs", "host": "Al", "guest": "Y", "share": 0.5, "nitrogen": 0}, "what": "one cell of amorphous AlYO₃", "formula": "Al22Y22O66", "method": "Quenched from the melt with the learned potential PET-MAD, which also gave the vibrations, and relaxed with its cell in r²SCAN (our DFT code). The gap with vibrations is from one snapshot, so its difference from the gap at rest is noisy. A gap is at Γ. It passes over one filled level for every 20 anions, and up to as many empty ones that are spread over fewer than ten atoms. The optical permittivity is from r²SCAN in VASP.", "check_against_measurements": {"summary": "This method failed its check, against internal photoemission from one group on 12 channels and photoemission from seven groups on silicon. Between channels, a change in the insulator's conduction edge over the channel's valence edge was 0.68 eV off (root mean square), where 0.5 was allowed and predicting no change gives 0.70. A change of insulator was 0.69 eV off for electrons, against 0.64, and 0.87 for holes, against 0.92. Without silica, both were about twice as far off as predicting no change. Against internal photoemission, the conduction edges of insulators other than silica lay 0.5 eV too low on silicon, on average, and 0.5 eV too high on germanium. Barriers for holes were 0.7 eV too high on average, and Al₂O₃'s and HfO₂'s on silicon 0.9 to 2.3 eV too high. Nine of the alloy channels weren't compared, SiGe among them. The channel's gap, which the barrier for electrons subtracts, is unchecked, as are the density, the permittivity and the bonds.", "properties": {}}, "caveats": ["By our own rule, a cell is partly crystallised if its cations' strongest Bragg peak is over half a perfect crystal's. Glassy ones have 0.15 to 0.4 of it, and some lie between.", "The hybrid's gaps of these glasses can miss those of real films by about 2 eV either way. Silica's is 9.9 eV against a measured 8.9 (Afanas'ev and Stesmans, 2000)."], "quench_ps": 13.8, "partly_crystallised": false, "density_g_cm3": 4.216, "optical_permittivity_zz": 3.293, "gap_ev": {"r2scan": 4.418, "hse06": 5.435, "dielectric_dependent_pbe0": 6.674, "dielectric_dependent_pbe0_with_vibrations": 6.559}, "cations": {"Al": {"anions_around": 4.5, "median_bond_angstrom": 1.802}, "Y": {"anions_around": 6.5, "median_bond_angstrom": 2.312}}, "largest_force_left_ev_angstrom": 0.057, "structure_from_learned_potential": {"lattice_angstrom": [[11.259, 0.0, 0.0], [0.0, 11.259, 0.0], [0.0, 0.0, 11.259]], "sites_fractional": [["O", 0.1053, 0.8496, 0.4621], ["O", 0.8173, 0.3859, 0.1896], ["O", 0.0804, 0.5964, 0.4277], ["Y", 0.7418, 0.2321, 0.0479], ["O", 0.4668, 0.7083, 0.6565], ["Al", 0.6093, 0.4658, 0.8657], ["O", 0.0072, 0.4734, 0.6544], ["O", 0.7714, 0.028, 0.6456], ["O", 0.944, 0.3155, 0.9972], ["Y", 0.852, 0.2038, 0.6205], ["O", 0.2993, 0.7146, 0.8602], ["Al", 0.209, 0.8019, 0.5863], ["O", 0.3152, 0.7611, 0.4727], ["O", 0.7061, 0.3241, 0.5537], ["Al", 0.5601, 0.5979, 0.3123], ["O", 0.4865, 0.8424, 0.2807], ["Al", 0.9658, 0.3673, 0.145], ["Y", 0.4041, 0.8732, 0.779], ["Al", 0.5822, 0.9081, 0.3817], ["Al", 0.2913, 0.2626, 0.8402], ["Al", 0.0056, 0.2177, 0.8901], ["O", 0.4606, 0.2349, 0.4237], ["O", 0.1588, 0.2449, 0.9243], ["Al", 0.1411, 0.7428, 0.8431], ["O", 0.9746, 0.066, 0.9026], ["O", 0.0439, 0.2786, 0.2433], ["O", 0.3893, 0.5738, 0.3509], ["O", 0.1995, 0.6474, 0.6423], ["O", 0.7439, 0.9042, 0.3906], ["O", 0.9709, 0.2824, 0.4829], ["O", 0.7434, 0.5363, 0.8933], ["Al", 0.7589, 0.0307, 0.2785], ["O", 0.4022, 0.2716, 0.9461], ["O", 0.1558, 0.7082, 0.2434], ["O", 0.2678, 0.0213, 0.3872], ["O", 0.0538, 0.6149, 0.888], ["Y", 0.1299, 0.0353, 0.7392], ["Y", 0.5238, 0.9575, 0.1145], ["Y", 0.8708, 0.5685, 0.7537], ["O", 0.6244, 0.0829, 0.9885], ["Y", 0.2938, 0.8458, 0.3007], ["O", 0.9527, 0.8168, 0.2205], ["O", 0.5335, 0.969, 0.5162], ["O", 0.2902, 0.5143, 0.061], ["O", 0.8383, 0.0956, 0.1555], ["Y", 0.5427, 0.1961, 0.8346], ["O", 0.1602, 0.0195, 0.1184], ["Al", 0.501, 0.1739, 0.2822], ["Y", 0.3624, 0.5545, 0.7389], ["O", 0.246, 0.4028, 0.7794], ["O", 0.3468, 0.8522, 0.0901], ["O", 0.1113, 0.8278, 0.9805], ["O", 0.7263, 0.8843, 0.177], ["Y", 0.8846, 0.861, 0.5569], ["Al", 0.2317, 0.9278, 0.0154], ["O", 0.0518, 0.4959, 0.1314], ["Y", 0.9698, 0.9749, 0.0835], ["Al", 0.7999, 0.7775, 0.2888], ["Al", 0.9634, 0.196, 0.3548], ["O", 0.5658, 0.6928, 0.4511], ["O", 0.3364, 0.3457, 0.2566], ["O", 0.8285, 0.6789, 0.0644], ["Y", 0.4173, 0.6714, 0.0296], ["Y", 0.7168, 0.3311, 0.3578], ["O", 0.2534, 0.3998, 0.4614], ["Y", 0.4444, 0.3805, 0.0992], ["O", 0.5621, 0.9981, 0.7611], ["O", 0.6893, 0.5598, 0.642], ["O", 0.7592, 0.2072, 0.8329], ["Y", 0.2188, 0.1554, 0.2428], ["Al", 0.4168, 0.6474, 0.4938], ["O", 0.9466, 0.6984, 0.6415], ["O", 0.571, 0.4501, 0.3783], ["Al", 0.6165, 0.6905, 0.602], ["O", 0.486, 0.5565, 0.89], ["O", 0.8108, 0.1522, 0.3736], ["O", 0.9996, 0.0169, 0.584], ["Al", 0.0582, 0.602, 0.5821], ["Al", 0.7362, 0.8031, 0.0402], ["Y", 0.3733, 0.0978, 0.5467], ["Al", 0.6359, 0.9559, 0.6299], ["Al", 0.0399, 0.7381, 0.3566], ["Al", 0.4075, 0.3972, 0.4083], ["O", 0.5621, 0.3771, 0.7462], ["O", 0.115, 0.8415, 0.7263], ["O", 0.2812, 0.9836, 0.8807], ["Y", 0.2036, 0.5099, 0.2941], ["Al", 0.1166, 0.02, 0.4704], ["O", 0.5287, 0.5594, 0.1534], ["O", 0.7066, 0.6481, 0.2667], ["Y", 0.1473, 0.4513, 0.9528], ["O", 0.4528, 0.4922, 0.5629], ["O", 0.1841, 0.139, 0.5648], ["O", 0.5995, 0.0479, 0.2927], ["O", 0.5834, 0.7961, 0.0002], ["Al", 0.6032, 0.4316, 0.6029], ["Y", 0.0197, 0.6861, 0.0858], ["O", 0.0127, 0.2299, 0.7348], ["O", 0.6994, 0.8133, 0.6404], ["O", 0.295, 0.9319, 0.6349], ["Y", 0.7174, 0.5326, 0.0983], ["O", 0.8918, 0.7345, 0.4104], ["O", 0.3637, 0.1797, 0.729], ["Y", 0.1281, 0.3297, 0.5921], ["Y", 0.7665, 0.0173, 0.8489], ["O", 0.5996, 0.269, 0.2075], ["O", 0.05, 0.0708, 0.3397], ["O", 0.4006, 0.1074, 0.184], ["O", 0.6186, 0.3718, 0.9923], ["O", 0.8379, 0.8835, 0.9584]]}, "structure_after_r2scan": {"lattice_angstrom": [[11.235, 0.014, -0.234], [0.014, 11.458, -0.171], [-0.234, -0.171, 11.039]], "sites_fractional": [["O", 0.1227, 0.8595, 0.4537], ["O", 0.831, 0.384, 0.172], ["O", 0.0779, 0.6134, 0.4233], ["Y", 0.736, 0.2329, 0.0566], ["O", 0.469, 0.6918, 0.6589], ["Al", 0.6114, 0.4522, 0.865], ["O", 0.0045, 0.4724, 0.6298], ["O", 0.776, 0.0167, 0.6627], ["O", 0.9992, 0.3489, 0.9715], ["Y", 0.8477, 0.1773, 0.5929], ["O", 0.3034, 0.7041, 0.8612], ["Al", 0.2165, 0.7992, 0.5809], ["O", 0.3123, 0.7383, 0.4671], ["O", 0.7106, 0.3134, 0.5599], ["Al", 0.5853, 0.5927, 0.3244], ["O", 0.4851, 0.8417, 0.2811], ["Al", 0.9808, 0.3744, 0.1294], ["Y", 0.4283, 0.8545, 0.7913], ["Al", 0.5806, 0.9099, 0.3846], ["Al", 0.2795, 0.2603, 0.8291], ["Al", 0.0021, 0.2232, 0.8748], ["O", 0.4484, 0.2426, 0.429], ["O", 0.1542, 0.1823, 0.8669], ["Al", 0.1433, 0.733, 0.8184], ["O", 0.9275, 0.1124, 0.946], ["O", 0.042, 0.2602, 0.2107], ["O", 0.4011, 0.5492, 0.349], ["O", 0.1901, 0.6557, 0.6547], ["O", 0.739, 0.9054, 0.4001], ["O", 0.9564, 0.2868, 0.441], ["O", 0.7553, 0.502, 0.8972], ["Al", 0.7506, 0.0279, 0.2898], ["O", 0.3752, 0.2894, 0.9522], ["O", 0.1522, 0.719, 0.2369], ["O", 0.2718, 0.0251, 0.3812], ["O", 0.0571, 0.6132, 0.8812], ["Y", 0.1693, 0.0299, 0.7343], ["Y", 0.5119, 0.9627, 0.1172], ["Y", 0.8722, 0.5413, 0.751], ["O", 0.6146, 0.0858, 0.0076], ["Y", 0.2924, 0.8472, 0.3023], ["O", 0.9472, 0.8189, 0.2227], ["O", 0.5344, 0.9681, 0.5212], ["O", 0.2968, 0.5282, 0.0773], ["O", 0.8422, 0.1075, 0.1856], ["Y", 0.5294, 0.1995, 0.8499], ["O", 0.1654, 0.0177, 0.1074], ["Al", 0.5077, 0.1824, 0.2906], ["Y", 0.3718, 0.5387, 0.74], ["O", 0.2332, 0.3988, 0.7763], ["O", 0.342, 0.8454, 0.0969], ["O", 0.1096, 0.8256, 0.9624], ["O", 0.7223, 0.892, 0.1812], ["Y", 0.8974, 0.8583, 0.5915], ["Al", 0.2314, 0.9162, 0.0097], ["O", 0.0542, 0.5099, 0.1364], ["Y", 0.9719, 0.9907, 0.0968], ["Al", 0.8024, 0.7874, 0.2998], ["Al", 0.9472, 0.1811, 0.3156], ["O", 0.5672, 0.6905, 0.4558], ["O", 0.3197, 0.3448, 0.2569], ["O", 0.8175, 0.6857, 0.0483], ["Y", 0.4232, 0.6714, 0.0376], ["Y", 0.7511, 0.3411, 0.3701], ["O", 0.2293, 0.4091, 0.4609], ["Y", 0.4417, 0.3878, 0.1128], ["O", 0.5625, 0.9991, 0.7672], ["O", 0.6878, 0.5527, 0.6497], ["O", 0.7244, 0.2134, 0.8509], ["Y", 0.2225, 0.1583, 0.237], ["Al", 0.4221, 0.6342, 0.4914], ["O", 0.9416, 0.6862, 0.6585], ["O", 0.6225, 0.468, 0.4126], ["Al", 0.6209, 0.684, 0.6103], ["O", 0.4986, 0.5563, 0.896], ["O", 0.803, 0.1419, 0.3924], ["O", 0.9966, 0.0228, 0.5715], ["Al", 0.0522, 0.6048, 0.5785], ["Al", 0.7323, 0.8139, 0.0379], ["Y", 0.3791, 0.0939, 0.5452], ["Al", 0.6378, 0.9497, 0.6391], ["Al", 0.0403, 0.7517, 0.354], ["Al", 0.3782, 0.3915, 0.4147], ["O", 0.5475, 0.3777, 0.7375], ["O", 0.1089, 0.8482, 0.7125], ["O", 0.3043, 0.9659, 0.8852], ["Y", 0.2016, 0.5289, 0.2894], ["Al", 0.1121, 0.0222, 0.4606], ["O", 0.5427, 0.5591, 0.1634], ["O", 0.7232, 0.6538, 0.2726], ["Y", 0.1559, 0.4681, 0.9511], ["O", 0.4449, 0.4807, 0.5557], ["O", 0.1861, 0.1358, 0.5604], ["O", 0.5925, 0.0494, 0.3006], ["O", 0.5768, 0.8104, 0.9864], ["Al", 0.6048, 0.4265, 0.5865], ["Y", 0.0129, 0.6979, 0.0728], ["O", 0.9764, 0.2503, 0.7219], ["O", 0.6967, 0.8089, 0.6553], ["O", 0.311, 0.9203, 0.6372], ["Y", 0.7252, 0.5349, 0.0969], ["O", 0.9014, 0.7571, 0.4258], ["O", 0.3611, 0.1724, 0.7297], ["Y", 0.1057, 0.3235, 0.5757], ["Y", 0.7567, 0.0297, 0.8635], ["O", 0.6078, 0.2788, 0.2284], ["O", 0.0471, 0.065, 0.3217], ["O", 0.4053, 0.1219, 0.1818], ["O", 0.6044, 0.3652, 0.9975], ["O", 0.8396, 0.8961, 0.9695]]}, "run_times": ["r²SCAN and HSE06 on the channel's crystal in our DFT code (8 atoms): 46 s on 16 vCPUs (Intel Xeon).", "melt, quench and vibrations of the glass with PET-MAD, 6 runs (110 atoms): 1,494 to 2,301 s each on 4 vCPUs (AMD EPYC).", "r²SCAN relaxation of the glass in our DFT code, 6 runs (110 atoms): 90 to 662 s each on 16 vCPUs (AMD EPYC, Intel Xeon).", "levels of the glass in our DFT code, once with HSE06 and twice with dielectric-dependent PBE0, 6 runs (110 atoms): 173 to 328 s each on 16 vCPUs (AMD EPYC, Intel Xeon).", "melt and quench of the insulator on the channel with PET-MAD, 10 runs (240 atoms): 968 to 1,513 s each on 16 vCPUs (AMD EPYC, Intel Xeon).", "r²SCAN relaxation of the stack in our DFT code, 10 runs (240 atoms): 226 to 551 s each on 16 vCPUs (Intel Xeon)."]}